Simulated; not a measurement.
{"material": "amorphous Sn₅₆Si₂₀Mg₁₉Ga₅ oxide", "nominal_atomic_percent": {"Ga": 1.8, "Mg": 6.82, "O": 64.09, "Si": 7.18, "Sn": 20.11}, "how_its_cells_were_made": "The learned potential PET-MAD-S 1.6 cooled 6 melts of about 99 atoms (starting temperature 3200 to 3700 K) at 71 to 82 K/ps, with its pressure corrected to DFT's, to 45% of their starting temperature, and then to 300 K in a few ps. VASP, in r²SCAN+rVV10 without spin, then relaxed each glass's atoms and volume at 0 K. Springs kept the hot anions from pairing. So fast a quench leaves more disorder than a real glass has, and the composition may really crystallise or unmix.", "cell": "Number 4 of 6. One cell's values scatter about the glass's.", "atoms_in_the_cell": {"Ga": 2, "Mg": 7, "O": 64, "Si": 7, "Sn": 20}, "structure": {"method": "A learned potential's quench, last relaxed in r²SCAN+rVV10 by our DFT code.", "cubic_cell_side_angstrom": 10.741, "positions_angstrom": {"Ga": [[8.72, 2.67, 3.18], [4.74, 8.58, 8.94]], "Mg": [[7.53, 1.92, 0.74], [9.13, 10.18, 2.81], [9.58, 6.97, 7.36], [6.49, 0.93, 7.3], [0.89, 1.41, 8.15], [10.71, 7.06, 4.78], [0.81, 2.3, 5.2]], "O": [[1.95, 5.34, 1.2], [1.64, 3.17, 7.04], [7.87, 6.27, 6.27], [2.82, 1.0, 8.05], [0.79, 6.98, 8.13], [2.24, 10.56, 2.0], [2.82, 6.65, 9.81], [9.07, 7.71, 3.81], [3.46, 1.54, 0.3], [6.9, 4.91, 8.6], [10.1, 4.9, 2.85], [1.21, 4.65, 9.46], [7.61, 0.87, 9.43], [9.54, 9.87, 9.67], [4.19, 9.4, 10.61], [4.04, 3.86, 5.22], [0.07, 10.19, 4.0], [2.49, 5.82, 6.24], [0.61, 7.26, 2.83], [9.13, 5.72, 0.1], [0.1, 0.95, 6.47], [4.31, 2.18, 2.67], [1.14, 0.52, 10.13], [5.76, 9.92, 8.23], [2.72, 9.02, 4.33], [6.26, 5.48, 0.45], [8.43, 0.11, 4.55], [9.56, 2.99, 4.78], [5.53, 4.53, 2.9], [4.99, 7.75, 2.21], [0.86, 8.3, 10.39], [7.27, 9.69, 2.5], [0.29, 3.15, 0.76], [1.31, 2.06, 2.88], [5.44, 6.47, 5.15], [5.76, 2.94, 0.44], [6.12, 8.81, 4.87], [5.88, 0.61, 0.98], [10.14, 2.21, 9.04], [8.17, 3.18, 10.04], [8.08, 2.47, 7.35], [1.66, 4.15, 4.33], [5.21, 2.15, 8.23], [9.12, 8.09, 0.84], [6.98, 1.89, 3.34], [3.67, 4.18, 10.31], [10.62, 9.92, 1.4], [5.53, 7.01, 8.46], [10.4, 5.49, 5.9], [2.7, 1.49, 5.29], [6.79, 4.1, 5.64], [8.12, 10.32, 7.1], [8.34, 7.64, 8.65], [10.23, 8.35, 6.17], [6.66, 8.49, 10.46], [4.39, 4.47, 7.68], [3.21, 6.18, 3.78], [9.29, 1.37, 1.91], [9.73, 4.78, 8.08], [4.74, 10.33, 3.23], [7.48, 6.19, 2.67], [7.87, 3.75, 1.88], [2.79, 8.9, 8.59], [5.54, 1.36, 5.49]], "Si": [[2.91, 5.06, 4.87], [10.21, 9.01, 0.07], [1.78, 7.73, 9.17], [6.72, 4.9, 1.92], [8.54, 2.08, 8.86], [2.47, 5.18, 10.43], [4.8, 1.82, 1.11]], "Sn": [[0.54, 1.15, 1.2], [10.0, 4.1, 10.03], [6.51, 10.72, 4.14], [7.7, 9.58, 8.89], [1.09, 4.09, 2.42], [3.05, 0.07, 9.77], [1.27, 9.08, 2.93], [5.37, 3.8, 9.4], [5.87, 5.64, 6.94], [5.69, 9.36, 1.33], [1.05, 5.07, 7.39], [3.65, 2.49, 6.9], [8.75, 4.14, 6.27], [7.3, 7.2, 4.52], [7.3, 6.55, 9.89], [9.47, 6.58, 2.05], [5.65, 3.09, 4.25], [4.3, 7.85, 4.03], [9.76, 10.21, 5.88], [3.13, 0.75, 3.55]]}}, "density": {"method": "The volume that VASP's r²SCAN+rVV10 gave after the learned potential's quench.", "known_error": "It was 4% from the measured density (root mean square) in 45 oxide glasses and dense films.", "g_per_cm3": 5.23}, "thermal_conductivity": {"method": "Calculated by the harmonic theory of Allen and Feldman, in r²SCAN+rVV10 without spin, by our plane-wave PAW DFT code. That relaxed the cell's atoms again at its volume, to 0.003 eV/Å, and found its force constants by perturbation theory, at 500 eV and Γ. They were interpolated to 4×4×4 wavevectors, with the long-ranged forces of the Born charges. A mode's diffusivity sums its couplings to the others by the heat flux, and we gave that sum's delta function a Gaussian's standard deviation of 1.2 meV, which is four spacings of the lower half of the modes. The modes have Bose–Einstein statistics, and the structure is frozen at every temperature. Anharmonicity, the long free paths of sound waves, any electrons' heat and a film's interfaces are left out.", "known_error": "It usually reads low, and it failed its check on films. For about 55 bulk oxide glasses at room temperature, it gave a median 0.8 of the measured value, and 0.65 to 1.1 for eight in ten. About a quarter of those were measured as diffusivities, which we multiplied by our own heat capacities. For 19 oxide and nitride films the median was 0.8 too, but that range was 0.5 to 1.6, and it predicted the changes between one laboratory's films no better than assuming none. In–Zn and In–Ga–Zn oxides read 0.45 to 0.75, and no oxide of Hf or Zr could be checked. Other temperatures are nearly unchecked, and the cold values can be much lower still, as Si₃N₄'s was at 100 K.", "cautions": ["Some of these results are doubtful; see the notes after them."], "at_300_k_w_per_m_k": 0.764, "along_x_y_and_z_at_300_k_w_per_m_k": [0.732, 0.789, 0.77], "by_temperature_w_per_m_k": {"100 K": 0.406, "150 K": 0.551, "200 K": 0.65, "250 K": 0.717, "300 K": 0.764, "400 K": 0.821, "500 K": 0.852, "600 K": 0.871}, "notes_on_the_results": {"cautions": ["In this cell, some interpolated modes away from Γ are imaginary, and are left out."]}}, "dielectric_response": {"method": "Perturbation theory in r²SCAN+rVV10 by our DFT code, on a shifted 2×2×2 mesh, with the ions' part from the harmonic modes at Γ. One soft mode can dominate that part in a cell.", "known_error": "These weren't themselves checked against measurements. In 356 oxide cells both constants were a median 2% above those of a method in VASP, whose static constant erred by about 25% against measured oxides. That one was 1.6 to 1.8 times too high for five of nine films with much La or Zr, and only 0.4 to 0.6 of the four highest measured constants, those of Nb₂O₅, SrTa₂O₆, LaLuO₃ and a bismuth borate.", "electronic_dielectric_constant": 3.65, "static_dielectric_constant": 15.8, "mean_born_charges_e": {"Ga": 2.94, "Mg": 2.14, "O": -1.93, "Si": 3.35, "Sn": 3.97}}, "run_times": ["r²SCAN+rVV10 relaxation, perturbation theory with a field and Allen–Feldman sums in our DFT code (100 atoms): 540 s on 16 vCPUs (AMD EPYC)."]}